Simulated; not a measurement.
{"series": "Core levels of the products of the adsorption of the compounds SiX4 on bare amorphous InGaZnO₄", "what_changes": "the ligands", "about": "These values are gathered from the members' own records, and the series may have further members that aren't given here. A pair of members is compared in the methods that have both. The methods disagree on it if two put it in opposite orders, each by more than any stated margin, and it's otherwise too close to tell if one is within that margin. Signs are counted likewise. A percentage is null where the mean size is within the margin. Agreement between methods doesn't show that they're right.", "quantities": [{"quantity": "Si 2p3/2 binding energy from the clean face's vacuum level, in eV", "methods_and_checks": ["Plane-wave PAW DFT in VASP 6.6.1, as the difference of total energies with and without a core hole, corrected on a surface for the hole's periodic images. Each functional takes the same structure, which r²SCAN+rVV10 in our DFT code relaxed, mostly from a learned potential's proposal. Each element's binding energies are tied to one measured line, so the functionals' agreement on their size shows little, and it's their changes between members that test them. The runs have a frozen core, and on our test molecules r²SCAN's 2p shifts of Al, Si, P and S were on average 6 to 7% larger than all-electron PySCF's, by up to 0.6 eV, and some metals' were off by as large a share or more. A small shift whose initial- and final-state parts nearly cancel can be off by a larger one. A member with unlike atoms of an element gives the sort that its note names. Unless the quantity names an element, that atom can be of another element from one member to the next, as the one that binds comes first. Outside metals each face has its own zero, its vacuum level, so a change of binding energy between faces includes that of their potentials, and spectra wouldn't show it as it stands. Members can differ in their site and coverage, and their own records have the known errors."], "members": [{"member": "SiH4", "note": "2p3/2 of Si in SiH3, bonded to 3 H, and to O of the surface; its sort is unchecked against measurements", "r²SCAN": 106.32, "HSE06": 106.37, "PBEsol": 106.2}, {"member": "SiCl4", "note": "2p3/2 of Si in Cl3Si, bonded to 3 Cl, and to O of the surface; its sort is unchecked against measurements", "r²SCAN": 109.18, "HSE06": 109.31, "PBEsol": 108.88}, {"member": "Si(OEt)4", "note": "2p3/2 of Si in C6H15O3Si, bonded to 3 O, and to O of the surface; its sort is unchecked against measurements", "r²SCAN": 108.26, "HSE06": 108.34, "PBEsol": 107.98}], "agreement": {"margin": 0.1, "all methods": {"on_each_member's_sign": {"agree": 3, "disagree": 0}, "on_each_pair's_order": {"agree": 3, "disagree": 0}}, "HSE06 against r²SCAN": {"on_each_member's_sign": {"agree": 3, "disagree": 0}, "on_each_pair's_order": {"agree": 3, "disagree": 0}, "mean_difference": 0.0867, "mean_absolute_difference_as_percent_of_the_mean_size": 0.1, "mean_absolute_difference_in_changes_between_members_as_percent_of_their_mean_size": 2.8}, "PBEsol against r²SCAN": {"on_each_member's_sign": {"agree": 3, "disagree": 0}, "on_each_pair's_order": {"agree": 3, "disagree": 0}, "mean_difference": -0.233, "mean_absolute_difference_as_percent_of_the_mean_size": 0.2, "mean_absolute_difference_in_changes_between_members_as_percent_of_their_mean_size": 6.3}}}, {"quantity": "shift of the named atom's line from the free molecule's, in eV", "methods_and_checks": ["Plane-wave PAW DFT in VASP 6.6.1, as the difference of total energies with and without a core hole, corrected on a surface for the hole's periodic images. Each functional takes the same structure, which r²SCAN+rVV10 in our DFT code relaxed, mostly from a learned potential's proposal. Each element's binding energies are tied to one measured line, so the functionals' agreement on their size shows little, and it's their changes between members that test them. The runs have a frozen core, and on our test molecules r²SCAN's 2p shifts of Al, Si, P and S were on average 6 to 7% larger than all-electron PySCF's, by up to 0.6 eV, and some metals' were off by as large a share or more. A small shift whose initial- and final-state parts nearly cancel can be off by a larger one. A member with unlike atoms of an element gives the sort that its note names. Unless the quantity names an element, that atom can be of another element from one member to the next, as the one that binds comes first. Outside metals each face has its own zero, its vacuum level, so a change of binding energy between faces includes that of their potentials, and spectra wouldn't show it as it stands. Members can differ in their site and coverage, and their own records have the known errors."], "members": [{"member": "SiH4", "note": "2p3/2 of Si in SiH3, bonded to 3 H, and to O of the surface; counted from free SiH4's Si bonded to 4 H; its sort is unchecked against measurements", "r²SCAN": -0.78, "HSE06": -0.73, "PBEsol": -0.9}, {"member": "SiCl4", "note": "2p3/2 of Si in Cl3Si, bonded to 3 Cl, and to O of the surface; counted from free SiCl4's Si bonded to 4 Cl; its sort is unchecked against measurements", "r²SCAN": -1.02, "HSE06": -0.97, "PBEsol": -1.1}, {"member": "Si(OEt)4", "note": "2p3/2 of Si in C6H15O3Si, bonded to 3 O, and to O of the surface; counted from free Si(OEt)4's Si bonded to 4 O; its sort is unchecked against measurements", "r²SCAN": 0.75, "HSE06": 0.8, "PBEsol": 0.63}], "agreement": {"margin": 0.1, "all methods": {"on_each_member's_sign": {"agree": 3, "disagree": 0}, "on_each_pair's_order": {"agree": 3, "disagree": 0}}, "HSE06 against r²SCAN": {"on_each_member's_sign": {"agree": 3, "disagree": 0}, "on_each_pair's_order": {"agree": 3, "disagree": 0}, "mean_difference": 0.05, "mean_absolute_difference_as_percent_of_the_mean_size": 5.9, "mean_absolute_difference_in_changes_between_members_as_percent_of_their_mean_size": 0.0}, "PBEsol against r²SCAN": {"on_each_member's_sign": {"agree": 3, "disagree": 0}, "on_each_pair's_order": {"agree": 3, "disagree": 0}, "mean_difference": -0.107, "mean_absolute_difference_as_percent_of_the_mean_size": 12.5, "mean_absolute_difference_in_changes_between_members_as_percent_of_their_mean_size": 2.3}}}, {"quantity": "shift from the substrate's own line, of a surface atom that the species has changed, in eV", "methods_and_checks": ["Plane-wave PAW DFT in VASP 6.6.1, as the difference of total energies with and without a core hole, corrected on a surface for the hole's periodic images. Each functional takes the same structure, which r²SCAN+rVV10 in our DFT code relaxed, mostly from a learned potential's proposal. Each element's binding energies are tied to one measured line, so the functionals' agreement on their size shows little, and it's their changes between members that test them. The runs have a frozen core, and on our test molecules r²SCAN's 2p shifts of Al, Si, P and S were on average 6 to 7% larger than all-electron PySCF's, by up to 0.6 eV, and some metals' were off by as large a share or more. A small shift whose initial- and final-state parts nearly cancel can be off by a larger one. A member with unlike atoms of an element gives the sort that its note names. Unless the quantity names an element, that atom can be of another element from one member to the next, as the one that binds comes first. Outside metals each face has its own zero, its vacuum level, so a change of binding energy between faces includes that of their potentials, and spectra wouldn't show it as it stands. Members can differ in their site and coverage, and their own records have the known errors."], "members": [{"member": "SiH4", "note": "1s of surface O bonded to Ga, and to Si of the species; its sort is unchecked against measurements", "r²SCAN": 0.39, "HSE06": 0.37, "PBEsol": 0.38}, {"member": "SiCl4", "note": "2p3/2 of surface Zn bonded to 3 O, and to Cl of the species; its sort is unchecked against measurements", "r²SCAN": 0.48, "HSE06": 0.49, "PBEsol": 0.47}, {"member": "Si(OEt)4", "note": "2p3/2 of surface Zn bonded to 3 O, and to O of the species; its sort is unchecked against measurements", "r²SCAN": 0.45, "HSE06": 0.46, "PBEsol": 0.48}], "agreement": {"margin": 0.1, "all methods": {"on_each_member's_sign": {"agree": 3, "disagree": 0}, "on_each_pair's_order": {"agree": 0, "disagree": 0, "too_close_to_tell": 3}}, "HSE06 against r²SCAN": {"on_each_member's_sign": {"agree": 3, "disagree": 0}, "on_each_pair's_order": {"agree": 0, "disagree": 0, "too_close_to_tell": 3}, "mean_difference": 0.0, "mean_absolute_difference_as_percent_of_the_mean_size": 3.0, "mean_absolute_difference_in_changes_between_members_as_percent_of_their_mean_size": null}, "PBEsol against r²SCAN": {"on_each_member's_sign": {"agree": 3, "disagree": 0}, "on_each_pair's_order": {"agree": 0, "disagree": 0, "too_close_to_tell": 3}, "mean_difference": 0.00333, "mean_absolute_difference_as_percent_of_the_mean_size": 3.8, "mean_absolute_difference_in_changes_between_members_as_percent_of_their_mean_size": null}}}]}